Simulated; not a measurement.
{"formula": "La2Rh6SnB", "space_group": "R-3m", "property": "Mössbauer parameters", "of": {"nucleus": "119Sn"}, "method": {"name": "r²SCAN", "program": "dft", "known_error": "In our tests its isomer shifts missed 27 measured ones by 0.12 mm/s on average, and its splittings were typically a quarter off, and too large for tin(II)."}, "notes": ["The parameters are for atoms at rest. Velocities are for the γ ray of 23.87 keV. The splitting has the sign of eQVzz, for the excited level's tabulated quadrupole moment Q of −132 mb (Stone, IAEA, INDC(NDS)-0833, 2021).", "The isomer shift is against CaSnO₃ or SnO₂, from the density at the nucleus by a straight line that is fitted to the measured shifts of 27 sites. How well it ranks similar crystals hasn't been tested.", "Spin–orbit coupling is left out, which can move the gradients at and beside Sn. In our tests it moved some heavy elements' by next to nothing, and Bi's in Bi₂Se₃ by over half."], "structure": {"cell": {"a": 5.768, "c": 19.259}, "sites": [["La", "6c", 0, 0, 0.266], ["Rh", "18h", 0.1589, 0.8411, 0.1097], ["Sn", "3a", 0, 0, 0], ["B", "3b", 0, 0, 0.5]], "relaxed_in": "r²SCAN", "starting_structure": "a calculated one from the Alexandria database"}, "values": {"sites": {"Sn": {"isomer_shift_mm_per_s": 1.61, "quadrupole_splitting_mm_per_s": 1.48, "Vzz_1e21_V_per_m2": -17.9, "asymmetry": 0, "Vzz_axis": "along c"}}}, "ground_state": {"method": "r²SCAN", "program": "dft", "energy_above_hull_meV_per_atom": 78, "magnetic_order": "none"}, "notes_on_the_results": {"notes": ["By Löwdin's projections, Sn's valence shell holds 1.30 s and 2.85 p electrons, of which the p orbital along the axis of Vzz holds 1.04 electrons, and the two across it 0.90 each on average. These counts move charge from anions to cations, so they compare only between sites with like neighbours, and to about 0.03 electron. In our tests an imbalance of under 0.2 electron followed the gradient poorly. In a few test crystals an s electron was worth about +3.6 mm/s of shift, and a p electron −0.4."]}, "run_times": {"this_property": ["r²SCAN single point with electric field gradients, 2 runs (10 atoms): 8 s (11×11×11 k-mesh) and 11 s (2,560 k-points) on 16 vCPUs (AMD EPYC).", "r²SCAN single point (10 atoms, 675 k-points): 47 s on 4 vCPUs (Intel Xeon).", "Together these used 8.2 vCPU-minutes."]}}